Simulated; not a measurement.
{"formula": "RhV2S4", "space_group": "C2/m", "property": "magnetocrystalline anisotropy and orbital moments", "method": {"name": "r²SCAN with spin–orbit coupling, in the projected form, by second variation, summed by tetrahedra", "program": "dft", "known_error": "On 20 ferromagnetic metals in our tests, given their measured structures and orders, it had the measured easy direction for 16 and the anisotropy constant within a factor of two for 10, but another order can reverse its sign. r²SCAN has no unique form for spins that can tilt. On 60 random magnets with small cells, in the DFT code but with smearing, older PAW data and coarser k-meshes, the spin–orbit part in its multicollinear form, which we trust less, differed from the projected form's by a median of 21%, and had the other sign for 6. In the projected form, second variation came within 10% of self-consistent runs for 56 of the 58 of those that had both."}, "notes": ["In the calculated order, spins are opposed in half of the V–V pairs at 3.05 Å and in all at 3.40 Å. The real crystal's pattern can be another.", "The anisotropy is for 0 K, and includes the dipolar energy. We haven't tested the orbital moments against measurements.", "The remaining notes are on the crystal's structure and ground state.", "Without a U, r²SCAN can turn an insulating sulfide or selenide with moments into a metal, as r²SCAN did GaV₄S₈ in our tests, though most such metals had no gap in HSE06 either.", "r²SCAN can give a metal moments that are too large, or that the real one lacks, and can choose the wrong order."], "caution": "The crystal's structure or ground state is in some doubt; see the notes after the results.", "values": {"anisotropy_constant_MJ_per_m3": 0.27, "anisotropy_energy_meV_per_magnetic_atom": 0.095, "easy_axis": "[0.05 1 0.94]", "hard_axis": "[0.26 1 −0.18]", "direction_is_clear_of_the_k_point_error": true, "orbital_moments_μB": {"spins along [0.05 1 0.94]": {"Rh": -0.005, "V": -0.013}, "spins along [−0.50 1 −0.72]": {"Rh": -0.001, "V": -0.015}}}, "structure": {"cell": {"a": 12.299, "b": 3.403, "c": 5.955, "beta": 115.83}, "sites": [["Rh", "2a", 0, 0, 0], ["V", "4i", 0.2628, 0, 0.3006], ["S", "4i", 0.113, 0, 0.4448], ["S", "4i", 0.3643, 0, 0.0212]], "relaxed_in": "r²SCAN", "starting_structure": "a calculated one, made by putting other elements into a structure from the Materials Project or the Crystallography Open Database and relaxing it with the learned potential PET-OMat"}, "ground_state": {"method": "r²SCAN", "program": "dft", "energy_above_hull_meV_per_atom": 43, "magnetic_order": "antiferromagnetic"}, "notes_on_the_results": {"notes": ["Spin–orbit coupling is added to the collinear state by second variation. In r²SCAN the spin moments within atomic spheres are Rh ±0.04, V ±1.57 μB.", "The easiest direction is [0.05 1 0.94]. Spins along [−0.50 1 −0.72] cost 0.095 meV per magnetic atom more, and along [0.26 1 −0.18], the hardest, 0.146. The barrier between the first two is K = 0.272 MJ/m³, to within about 0.009 from the k-points and how they are summed. The order has less symmetry than the crystal, and this is for the domain whose spins are reversed by the shortest step along [110] and kept by that along [1 −1 0].", "In meV per magnetic atom, the energy along [−0.50 1 −0.72] less that along [0.05 1 0.94] is made of +0.093 from spin–orbit coupling in second variation with smearing, +0.007 from removing the smearing and −0.004 from the dipolar fields between the atoms (without a sample's shape). Half the change in each element's spin–orbit energy is Rh +0.077, V +0.013, S −0.002. That splits what two elements cause together equally between them, and would add up to the first part if second order were exact.", "Orbital moments are means over a site's atoms, projected on orthogonalised (Löwdin) atomic orbitals, in second variation, and positive where parallel to the atom's spin.", "The dipolar part is summed over the spin density of the run without spin–orbit coupling. It leaves out each atom's field on itself, taking an atom to be all the points that lie nearest to it.", "In its projected form, r²SCAN sees the spin density only along the direction that is being tested, so a tilt of the spins away from that direction has no exchange field.", "The finest k-mesh has 1,536 points. The directions' energies are summed on it by tetrahedra, which have no smearing but converge more slowly with the k-mesh. The density, the spin and orbital moments and the elements' shares have a Gaussian smearing of 0.1 eV. The PAW data and the cutoff, of 495 eV, are the defaults of the DFT code.", "The remaining notes are on the crystal's structure and ground state.", "A non-collinear magnetic order, of which none was calculated, is likely to be lower.", "In its magnetic order, a distortion strains the crystal by up to 0.2% and shifts atoms by up to 0.02 Å, which is averaged out in the structure that is given."]}, "run_times": {"this_property": ["r²SCAN single point (14 atoms, 192 k-points, spin-polarised): 16 s on 8 vCPUs (Intel Xeon).", "NumPy and SciPy, dipolar sum over the spin density: 3 s on 8 vCPUs (Intel Xeon).", "r²SCAN single point with force-theorem magnetic anisotropy, continued from the converged state (14 atoms, 192 k-points, 1,536-point k-mesh for the non-self-consistent bands, spin-polarised): 5.0 min on 8 vCPUs (Intel Xeon).", "Together these used 43 vCPU-minutes."]}}